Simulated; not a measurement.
{"formula": "AgCl", "space_group": "Fm-3m", "property": "sound speeds, the Debye temperature, and rough estimates of the thermal conductivity", "method": {"name": "Christoffel's equation for sound, starting from the crystal as relaxed in PBE", "program": "dft", "run_in": "PBE", "by_quantity": ["Debye temperature, longitudinal speed of sound, transverse speed of sound: PBE, from the elastic constants"], "in_general": "The elastic constants, from strained cells in the ground state's own method, give the speeds and the Debye temperature. Cahill's model gives the conductivity of a glass, and Slack's formula a rough one for the crystal, with no scattering calculated and the anharmonicity guessed from Poisson's ratio. In our test on 51 measured crystals, with r²SCAN's elastic constants, Slack's was typically off by a factor of 2.6, either way. The ground state's own program gives the stresses. Our own scripts fit the elastic constants to them, and apply the published formulas."}, "caution": "Some of these results are doubtful; see the notes after them.", "structure": {"cell": {"a": 5.612}, "sites": [["Ag", "4a", 0, 0, 0], ["Cl", "4b", 0.5, 0.5, 0.5]], "relaxed_in": "PBE", "starting_structure": "a measured one from the Crystallography Open Database"}, "values": {"longitudinal_sound_speed_of_a_polycrystal_in_km/s": 3.08, "shear_sound_speed_of_a_polycrystal_in_km/s": 1.13, "Debye_mean_of_the_sound_speeds_in_km/s": 1.28, "highest_sound_speed_in_any_direction_in_km/s": 3.12, "lowest_sound_speed_in_any_direction_in_km/s": 1.08, "acoustic_impedance_of_a_polycrystal_in_MRayl": 16.6, "Debye_temperature_from_the_elastic_constants_in_K": 136, "least_lattice_thermal_conductivity_at_300_K_by_Cahill's_model_in_W/(m_K)": 0.37, "lattice_thermal_conductivity_at_300_K_by_Slack's_formula_in_W/(m_K)": 0.4}, "notes_on_the_results": {"notes": ["Sound, from the elastic constants by the DFT code's PBE: in a polycrystal 3.08 km/s lengthwise and 1.13 in shear, from a bulk modulus of 41.9 GPa, a shear modulus of 6.9 GPa and a density of 5.39 g/cm³. Its acoustic impedance is 16.6 MRayl.", "The three waves' speeds in km/s are 3.12, 1.08 and 1.08 along a. Over all directions they range from 1.08 to 3.12.", "Debye temperature: 136 K, from a mean speed of 1.28 km/s, which is over the single crystal's directions and weights the slowest waves most.", "Cahill's model gives 0.37 W/(m K) at 300 K for the conductivity that its lattice would have as a glass, which is roughly the least that it could have.", "Slack's formula gives 0.36 W/(m K) at 300 K, for 2 atoms in the primitive cell and a Grüneisen parameter of 2.91, which is only guessed from Poisson's ratio, 0.42. No scattering of phonons was calculated. That is under the value for a glass, so one of the two estimates has failed here."]}, "run_times": {"this_calculation": ["PBE relaxation in a fixed cell for the elastic constants, 2 runs (2 atoms, 11×11×11 k-mesh, 1 step): 2 to 6 s each on 4 vCPUs (Intel Xeon)."]}}